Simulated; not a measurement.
{"step": "SiFCH3* → SiCH3* + F*", "face": "W(110)", "about": "Part of a network of reactions for the thermal atomic layer deposition of W on itself. The slab was cut from the crystal at rev-vdW-DF2's lattice (a = 3.172 Å), and is 6.7 Å thick, with its lowest 50% of atoms held. In rev-vdW-DF2's tests of this slab with Cl, CO and an adatom, a finer k-mesh than the energies' moved an energy of adsorption by up to 0.04 eV (2.1%), a wider cell (where the site was the same) by 0.010 eV (0.5%), and more held layers by 0.02 eV (0.8%), where the percentages are of those energies' mean size.", "method": "Plane-wave PAW DFT in our DFT code. rev-vdW-DF2 made the structures and vibrations, from starts that learned potentials proposed, and r²SCAN+rVV10, optB88-vdW and RPBE are single points on those structures. optB88-vdW is close kin to rev-vdW-DF2, so their agreement shows little, and RPBE has no dispersion, so it binds large fragments too weakly. A star marks what is adsorbed. Each fragment is alone in its cell on a clean face, where a film that grows is crowded and rough. Energies are electronic, with no zero-point energy unless they say so. The slab is W64, with its lowest 32 atoms held, in a cell of 1.14 nm² by 25 Å, with a dipole correction. Its k-mesh is 3×3 for structures and 3×3 for energies, which are extrapolated from a Gaussian smearing of 0.2 eV. Each energy had a search for lower electronic states. rev-vdW-DF2's also tested for a magnet, and the other methods have spin only where it found one. Wavenumbers are with the slab held still, so by the reduced mass the stretch of a bond to one of its atoms is too low, by up to about half where that atom is much the lighter. Reactants and products are each at their lowest found, and apart, from runs that aren't among those timed here. Atoms count as bonded within 1.22 times the sum of their covalent radii plus 0.1 Å, and hollows of different stacking aren't told apart.", "search": "The learned potential PET-MAD began 18 scans and 40 guesses with the bonds half made, and refined the lowest, which it also tried at 24 other places. Another learned potential climbed from 32 copies of the lowest tops. DFT tried 2 of the lowest paths, and a lower one may exist. Moves between sites and conformers are taken to be faster than the step. One calculator jumped between all these structures, which is the likely cause of any warning on its trajectory's energy.", "known_errors": ["Against 15 barriers of small molecules on Ru, Rh, Ir and NiAl, derived from measurements (three are those of functionals that match molecular beams, one of them RPBE), the mean absolute error was 0.41 eV (46% of the mean size) in rev-vdW-DF2, 0.50 (55%) in r²SCAN+rVV10, 0.35 (39%) in optB88-vdW and 0.16 (18%) in RPBE. On average rev-vdW-DF2 put the 7 from the gas 0.56 eV (77%) too low, the 5 splittings on the surface 0.29 eV (31%) too low and the 3 recombinations 0.28 eV (22%) too high. In rev-vdW-DF2, 29 differences between them of over 0.2 eV (0.87 on average) were 58% off, and 86% had the right sign. So rev-vdW-DF2 missed our pass mark (0.2 eV and 25%, with differences under 50% off and 85% right in sign). RPBE met it. Trends between faces are barely tested. No measured case had a halogen, a precursor or a large ligand, or was on Mo or a silicide.", "A random 162 steps were searched again on PET-MAD alone, about three times as hard and from another seed. In rev-vdW-DF2 its top was over 0.1 eV lower (about 14% of a typical barrier) in 24, and that much higher in 11. Only 10 of the lower ones were converged saddles that lead to the products, and those were at most 0.5 eV lower.", "As a test of the program alone, VASP made r²SCAN+rVV10 single points on the same structures for 1099 steps of smaller fragments without spin. Its barriers differed from our DFT code's by a mean 0.004 eV (0.6% of their mean size), and by at most 0.03."], "outcome": "The top is a saddle that was converged on DFT's forces, with a negative curvature along its mode. DFT relaxations from its two sides gave the structures before and after it. Those could stop at 0.05 eV/Å, so either may be a shelf and no true minimum.", "top_above_the_reactants_eV": {"rev-vdW-DF2": 0.06, "r²SCAN+rVV10": 0.08, "optB88-vdW": 0.07, "RPBE": 0.05, "range": "0.03 eV, of values near zero (0.02 eV without RPBE)"}, "reaction_energy_eV": {"rev-vdW-DF2": -0.49, "r²SCAN+rVV10": -0.58, "optB88-vdW": -0.47, "RPBE": -0.48, "range": "0.11 eV, 22% of their mean size (0.11 eV without RPBE)", "signs": "agree"}, "rates": {"about": "By transition-state theory, at kT/h over the highest in free energy of the top and the two sides, with no tunnelling, diffusion or count of equivalent paths. Where two fragments meet, a constant is per site, and is to be multiplied by both coverages. The adsorbate's atoms vibrate harmonically on a rigid slab, with imaginary modes and those under 50 cm⁻¹ raised to that, which understates the entropy of what is loosely bound.", "°C": [200, 300, 400], "forward": {"rev-vdW-DF2_zero_point_change_to_the_top_eV": -0.01, "rev-vdW-DF2_prefactor_over_the_top_at_300_°C_per_s": "3.4e+12", "log10_rate_constant_per_s": {"rev-vdW-DF2": [12.0, 12.1, 12.2], "r²SCAN+rVV10": [11.8, 12.0, 12.1], "optB88-vdW": [11.9, 12.0, 12.1], "RPBE": [12.1, 12.2, 12.2], "range": [0.3, 0.2, 0.1], "range_without_RPBE": [0.2, 0.1, 0.1]}}, "backward": {"rev-vdW-DF2_zero_point_change_to_the_top_eV": 0.0, "rev-vdW-DF2_prefactor_over_the_top_at_300_°C_per_s": "1.2e+12", "log10_rate_constant_per_s": {"rev-vdW-DF2": [6.2, 7.2, 8.0], "r²SCAN+rVV10": [5.0, 6.3, 7.1], "optB88-vdW": [6.3, 7.3, 8.0], "RPBE": [6.4, 7.4, 8.1], "range": [1.4, 1.1, 1.0], "range_without_RPBE": [1.3, 1.0, 0.9]}}}, "in_rev-vdW-DF2": {"apart": {"SiFCH3*": "Si to 4 W; F to 1 W", "SiCH3*": "Si to 4 W", "F*": "F to 2 W"}, "along_the_path": {"before": {"eV_against_the_top_on_the_structures_mesh": -0.07, "parting_Si5–F6_Å": 1.78, "bonded": "Si to 4 W; F to 1 W"}, "top": {"eV_against_the_top_on_the_structures_mesh": 0.0, "parting_Si5–F6_Å": 2.1, "bonded": "Si to 4 W; F to 1 W"}, "after": {"eV_against_the_top_on_the_structures_mesh": -0.43, "parting_Si5–F6_Å": 3.77, "bonded": "Si to 4 W; F to 3 W"}}, "at_the_top": {"bonds_to_the_slab_Å": {"Si5–W(s)": [2.5, 2.5, 2.74, 2.96], "F6–W(s)": [2.07]}, "own_bonds_Å": {"C1–H2": 1.1, "C1–H3": 1.1, "C1–H4": 1.1, "C1–Si5": 1.87, "Si5–F6": 2.1}, "bader_charge_e": -0.53, "bader_charges_e": {"C1": -0.7, "H2": 0.04, "H3": 0.04, "H4": 0.03, "Si5": 0.82, "F6": -0.75}, "work_function_eV": {"clean": 5.02, "with_it": 4.82}, "d_band_centre_of_the_bonded_atoms_when_clean_eV": 0.0, "largest_move_of_a_slab_atom_Å": 0.16, "wavenumbers_cm-1": "161i 80 114 126 145 180 217 284 418 705 734 762 1213 1388 1393 2945 3034 3036", "structure_Å": "C1 0.00 0.00 3.70; H2 0.17 0.99 4.16; H3 -0.88 -0.47 4.16; H4 0.88 -0.63 3.87; Si5 -0.27 0.19 1.86; F6 -1.96 1.38 2.23; W(s) -2.03 1.43 0.16; W(s) -1.13 -1.24 0.00; W(s) 0.79 1.48 0.00; W(s) 1.64 -1.17 0.05"}}, "run_times": ["a search for a fragment's poses with the learned potential PET-MAD (70 atoms): 400 s on 16 vCPUs (AMD EPYC).", "a search for a step's saddles with the learned potential PET-MAD (70 atoms): 931 s on 16 vCPUs (Intel Xeon).", "rev-vdW-DF2 search for a saddle and its ends in our DFT code, with the learned potential PET-MAD choosing the steps (70 atoms): 954 s on 16 vCPUs (AMD EPYC).", "rev-vdW-DF2 relaxation of a slab in our DFT code (64 atoms): 78 s on 16 vCPUs (Intel Xeon).", "rev-vdW-DF2 single point on a slab in our DFT code, with a search for lower electronic states, 3 runs (64 to 70 atoms): 122 to 322 s each on 16 vCPUs (AMD EPYC, Intel Xeon).", "r²SCAN+rVV10 single point on a slab in our DFT code, with a search for lower electronic states, 2 runs (64 to 70 atoms): 151 to 202 s each on 16 vCPUs (AMD EPYC).", "optB88-vdW single point on a slab in our DFT code, with a search for lower electronic states, 2 runs (64 to 70 atoms): 45 to 69 s each on 16 vCPUs (AMD EPYC).", "RPBE single point on a slab in our DFT code, with a search for lower electronic states, 2 runs (64 to 70 atoms): 29 to 79 s each on 16 vCPUs (AMD EPYC).", "searches for saddles and their ends with a learned potential, and not DFT (70 atoms): 23 s on one shared H100.", "rev-vdW-DF2 force constants of an adsorbate by finite differences in our DFT code (70 atoms): 1,092 s on 16 vCPUs (AMD EPYC)."]}